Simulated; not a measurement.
{"formula": "PdAgAu", "space_group": "C2/m", "property": "relaxed structure and formation energy", "method": {"name": "r²SCAN", "program": "dft", "known_error": "On alloys and other crystals with few anions or none in our tests, it missed measured formation enthalpies by 0.05 eV per atom and volumes by 1.5% on average. Its competing phases and elements may have used any of our builds. Put on one zero, their energies agreed within 0.13 meV per atom in nine of ten, but about one magnetic run in fifty ended in another state."}, "notes": ["A learned potential took the relaxation's first steps, and DFT finished it. No distortion of lower symmetry was looked for, except any that an order of spins or orbitals brings, so the crystal may be unstable against one.", "The values with spin–orbit coupling rest on a further run, with no atom moved. All the others leave it out.", "The hull is built from a list of measured and predicted phases of these elements, in the same method. Most of those were relaxed by a learned potential and then loosely by DFT, which in a few left the potential's cell as it was.", "In our tests the cohesive energies of 22 transition metals missed by 0.4 eV per atom on average, and a compound carries its elements' errors in proportion.", "The states at the Fermi level are averaged over about 0.1 eV.", "The formation energy is relative to fcc Pd (ferromagnetic in r²SCAN, unlike the real metal; the moments lower that metal by about 10 meV per Pd atom), fcc Ag and fcc Au."], "structure": {"cell": {"a": 10.558, "b": 2.852, "c": 6.863, "beta": 106.5}, "sites": [["Pd", "4i", 0.1943, 0, 0.1354], ["Ag", "4i", 0.1413, 0, 0.5308], ["Au", "4i", 0.4727, 0, 0.1935]], "relaxed_in": "r²SCAN", "before_relaxation": {"source": "a calculated one from the Alexandria database", "space_group": "C2/m", "cell": {"a": 10.661, "b": 2.903, "c": 6.904, "beta": 106.84}, "sites": [["Pd", "4i", 0.1939, 0, 0.1335], ["Ag", "4i", 0.1419, 0, 0.5325], ["Au", "4i", 0.4738, 0, 0.1943]]}}, "values": {"formation_energy_eV_per_atom": -0.093, "energy_above_hull_meV_per_atom": 25, "cohesive_energy_eV_per_atom": 3.56, "band_gap_eV": 0.0, "states_at_fermi_level_per_eV_per_atom": 0.3, "unenhanced_sommerfeld_coefficient_mJ_per_K2_per_mol_of_atoms": 0.71, "density_g_per_cm3": 13.79, "volume_Å3_per_atom": 16.51, "magnetic_order": "none", "formation_energy_with_spin_orbit_eV_per_atom": -0.095, "band_gap_with_spin_orbit_eV": 0.0, "states_at_fermi_level_with_spin_orbit_per_eV_per_atom": 0.31, "dimensions_of_bonding": 3, "is_polar": false, "nearest_neighbours_Å": {"Pd–Au": 2.82, "Ag–Ag": 2.83}, "neighbours": {"Pd": "5 Au (2 at 2.82, 1 at 2.85 and 2 at 2.86 Å), 3 Ag (2 at 2.83 and 1 at 2.92 Å) and 4 Pd at 2.85 Å [anticuboctahedron]", "Ag": "5 Ag (2 at 2.83, 2 at 2.85 and 1 at 2.89 Å), 3 Pd (2 at 2.83 and 1 at 2.92 Å) and 4 Au (2 at 2.87 and 2 at 2.89 Å) [anticuboctahedron]", "Au": "5 Pd (2 at 2.82, 1 at 2.85 and 2 at 2.86 Å), 3 Au (2 at 2.85 and 1 at 2.87 Å) and 4 Ag (2 at 2.87 and 2 at 2.89 Å) [anticuboctahedron]"}, "lowest_mixture_of_other_formulas": [{"formula": "Pd3Ag3Au2", "space_group": "Pmmm", "share_of_atoms": 0.444, "formation_energy_eV_per_atom": -0.113, "structure_is_from": "Alexandria"}, {"formula": "Pd2AgAu3", "space_group": "Fddd", "share_of_atoms": 0.333, "formation_energy_eV_per_atom": -0.126, "structure_is_from": "Alexandria"}, {"formula": "PdAg2Au", "space_group": "P4/mmm", "share_of_atoms": 0.222, "formation_energy_eV_per_atom": -0.116, "structure_is_from": "Alexandria"}], "energy_above_that_mixture_meV_per_atom": 25}, "notes_on_the_results": {"notes": ["Another structure of this formula, one built by analogy with a form of LiPdAu, in space group C2, lies 25 meV per atom below the crystal. That structure has a formation energy of −0.118 eV per atom and 16.5 Å³ per atom, and is listed with 6 atoms in its primitive cell. On its own mesh of k-points, that structure's gap is zero in r²SCAN.", "No lower state came from starting with parallel spins."]}, "run_times": {"relaxation_and_ground_state": ["The learned potential PET-MAD, first guess at the structure, which DFT may not use (6 atoms): 14 s on 4 vCPUs (Intel Xeon).", "r²SCAN single point, 5 runs (6 atoms): from 12 s (120 k-points, spin-polarised) to 27 s (972 k-points) on 4 vCPUs (AMD EPYC), summing to 88 s.", "r²SCAN relaxation, 2 runs (6 atoms): 13 s (480 k-points, 6 steps) and 14 s (972 k-points, 4 steps) on 16 vCPUs.", "r²SCAN single point with band energies (6 atoms, 480 k-points, bands at 614 k-points): 8 s on 16 vCPUs (AMD EPYC).", "r²SCAN single point with density of states (6 atoms, 225 k-points, 1,800-point k-mesh for the density of states): 11 s on 16 vCPUs (AMD EPYC).", "r²SCAN+SOC single point with density of states (6 atoms, 225 k-points, 1,800-point k-mesh for the density of states): 28 s on 16 vCPUs (AMD EPYC).", "Together these used 27 vCPU-minutes."]}}